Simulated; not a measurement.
{"formula": "Pa8ZrS17", "space_group": "C2/m", "property": "magnetic ground state among collinear orders", "method": {"name": "r²SCAN", "program": "dft", "known_error": "On compounds of Ce, Yb and the actinides in our tests, it told rightly whether a magnet has a net moment or is an antiferromagnet in 29 of 41, and gave moments to 30 of 43 that have no magnetic order. Its competing phases and elements may have used any of our builds. Put on one zero, their energies agreed within 0.13 meV per atom in nine of ten, but about one magnetic run in fifty ended in another state."}, "notes": ["The moments are spins alone, and a site's is that within a sphere whose radius is about 0.4 of its atom's shortest bond.", "A label such as Pa1 counts that element's sites, in the structure's order.", "The values with spin–orbit coupling rest on a further run, with no atom moved and the spins started along c. All the others leave it out.", "The polarisation is averaged over about 0.1 eV.", "Few compounds of Pa have been made, so a missing competing phase is likelier than usual.", "A partly filled 5f shell has several states in r²SCAN, and a calculation can end in one that is up to 0.1 eV per atom above the lowest, with another gap and another ranking of the magnetic orders.", "The moments on protactinium are the spins alone, without the orbital moment, which opposes the spin and is usually as large or larger. The real moments on protactinium, and their order, may be quite different, or they may vanish.", "r²SCAN can give a metal moments that are too large, or that the real one lacks, and can choose the wrong order."], "caution": "Some of these results are doubtful; see the notes after them.", "structure": {"cell": {"a": 13.438, "b": 8.558, "c": 10.564, "beta": 101.4}, "sites": [["Pa", "4i", 0.2046, 0, 0.4619], ["Pa", "4i", 0.3198, 0, 0.9837], ["Pa", "8j", 0.0595, 0.2437, 0.6988], ["Zr", "2a", 0, 0, 0], ["S", "2c", 0, 0, 0.5], ["S", "4i", 0.0628, 0, 0.236], ["S", "4i", 0.2118, 0, 0.724], ["S", "4i", 0.3036, 0, 0.2481], ["S", "4i", 0.4806, 0, 0.8334], ["S", "8j", 0.1273, 0.3042, 0.4654], ["S", "8j", 0.1356, 0.1934, 0.967]], "relaxed_in": "r²SCAN", "starting_structure": "a guess, made by putting other elements into another crystal's structure, and relaxing or resizing it with learned potentials"}, "values": {"magnetic_order": "ferromagnetic", "kind_of_order_is_decided_in_this_method": true, "net_moment_μB_per_formula_unit": 10.0, "magnetisation_T": 0.2, "site_moments_μB": {"Pa1": 0.88, "Pa2": 0.96, "Pa3": 1.03, "Zr": 0.21, "S1": -0.03, "S5": -0.04}, "spin_polarisation_at_fermi_level_percent": 100, "whole_band_gap_of_the_insulating_spin_eV": 1.82, "with_spin_orbit": {"sizes_of_spin_moments_μB": {"Pa": {"from": 0.77, "to": 0.91}, "Zr": 0.22}, "net_spin_moment_μB_per_formula_unit": 9.1}, "without_it_on_the_same_k_points": {"sizes_of_spin_moments_μB": {"Pa": {"from": 0.87, "to": 1.03}, "Zr": 0.22}, "net_spin_moment_μB_per_formula_unit": 10.0}, "list_of_orders": [{"order": "parallel spins", "energy_meV_per_magnetic_atom": 0}, {"order": "spins opposed in none of the Pa1–Pa3 pairs at 4.04 Å, none of the Pa2–Pa3 pairs at 4.07 Å, none of the Pa1–Pa3 pairs at 4.46 Å, all of the Pa2–Pa3 pairs at 4.63 Å, none of the Pa1–Pa3 pairs at 5.39 Å, all of the Pa1–Pa2 pairs at 5.42 Å and none at 5.57 Å", "energy_meV_per_magnetic_atom": 9.5}, {"order": "spins opposed in none of the Pa1–Pa3 pairs at 4.04 Å, none of the Pa2–Pa3 pairs at 4.07 Å, all of the Pa1–Pa3 pairs at 4.46 Å, none of the Pa2–Pa3 pairs at 4.63 Å, all of the Pa1–Pa3 pairs at 5.39 Å, none of the Pa1–Pa2 pairs at 5.42 Å and all at 5.57 Å", "energy_meV_per_magnetic_atom": 11.1}, {"order": "spins opposed in all of the Pa1–Pa3 pairs at 4.04 Å, all of the Pa2–Pa3 pairs at 4.07 Å, none of the Pa1–Pa3 pairs at 4.46 Å, none of the Pa2–Pa3 pairs at 4.63 Å, all of the Pa1–Pa3 pairs at 5.39 Å, all of the Pa1–Pa2 pairs at 5.42 Å and all at 5.57 Å", "energy_meV_per_magnetic_atom": 47}]}, "ground_state": {"method": "r²SCAN", "program": "dft", "energy_above_hull_meV_per_atom": 0}, "notes_on_the_results": {"notes": ["By their coarse meshes of k-points, the list's energies can be several meV off.", "The pairs that S bridges at over 140° are Pa–S–Zr at 5.11 Å (157°); and Pa–S–Pa at 5.39 to 5.91 Å (149 to 180°).", "This is the lowest state found from 37 collinear starts. The list's distances and energies, per Pa, are from rougher runs with fewer k-points, on the structure relaxed from parallel spins. With the two compared states relaxed and with the full k-points, the best other state (spins opposed in none of the Pa1–Pa3 pairs at 4.04 Å, half of Pa2–Pa3 at 4.07 Å, none of Pa1–Pa3 at 4.46 Å, half of Pa2–Pa3 at 4.63 Å, none of Pa1–Pa3 at 5.39 Å, half of Pa1–Pa2 at 5.42 Å and half at 5.57 Å) lies 5.1 meV per Pa higher. The list leaves out further states, from +11.8 up.", "It is a half-metal, with its gap in the minority spin. r²SCAN puts the filled 5f levels of protactinium too high and the empty ones too low, which can close a gap, and then makes its magnetic order and spin polarisation unreliable."]}}